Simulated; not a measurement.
{"fragment": "RhCl(CO)2", "formula": "RhC2O2Cl", "covered_by": "H*, 6 in the cell, or 6.0 a nm²", "face": "Rh(111)", "about": "Part of a network of reactions for the thermal atomic layer deposition of Rh on itself. The slab was cut from the crystal at rev-vdW-DF2's lattice (a = 3.811 Å), and is 6.6 Å thick, with its lowest 50% of atoms held. In rev-vdW-DF2's tests of this slab with Cl, CO and an adatom, a finer k-mesh than the energies' moved an energy of adsorption by up to 0.01 eV (0.6%), a wider cell (where the site was the same) by 0.04 eV (2.1%), and more held layers by 0.06 eV (3.0%), where the percentages are of those energies' mean size. The clean slab has no moment in rev-vdW-DF2, but r²SCAN+rVV10 has a magnetic state that is 3 meV an atom lower, which isn't used.", "method": "Plane-wave PAW DFT in our DFT code. rev-vdW-DF2 made the structures and vibrations, from starts that learned potentials proposed, and r²SCAN+rVV10, optB88-vdW and RPBE are single points on those structures. optB88-vdW is close kin to rev-vdW-DF2, so their agreement shows little. RPBE has no dispersion, so it binds large fragments too weakly, to the slab and to each other. A star marks what is adsorbed. Energies are electronic, with no zero-point energy unless they say so. PET-MAD ran with D3 dispersion. The slab is Rh64, with its lowest 32 atoms held, in a cell of 1.01 nm² by 25 Å, with a dipole correction. Its k-mesh is 2×2 shifted for structures and 3×3 shifted for energies, which are extrapolated from a Gaussian smearing of 0.2 eV. Each energy had a search for lower electronic states. rev-vdW-DF2's also tested for a magnet, and the other methods have spin only where it found one. In a bond or a structure the slab's atoms are marked (s) and the layer's (l), and z is from the slab's highest atom under the layer alone. Atoms count as bonded within 1.22 times the sum of their covalent radii plus 0.1 Å, and hollows of different stacking aren't told apart. Wavenumbers are with the slab held still, so by the reduced mass the stretch of a bond to one of its atoms is too low, by up to about half where that atom is much the lighter. The layer is held still too, so the stretch of a heavy atom's bond to one of its light atoms can be several times too low. The layer's copies are spectators, and whatever the equation names is added to them. Every structure has that same count, which stay whole on the slab but are arranged anew, and its energy is taken against the layer alone, as its own search arranged it, which needn't be the lowest way. What is added can squeeze the spectators into the rest of a small cell, which can cost more than on a wide face at this coverage. Only a metal atom that is added, bare or in a complex, may bond to spectators, and not if one of its ligands is their like. Any other bond to one counts as another species, and so as another step. Whether such a layer would form, or last at a process's temperature, isn't tested here.", "the_layer_alone_in_rev-vdW-DF2": {"copies_by_their_bonds": {"H to 3 Rh": 6}}, "known_errors": ["Against 9 binding energies of H, O and small molecules on Ru, Rh and Ir, derived from measurements, the mean absolute error was 0.33 eV (29% of the mean size) in rev-vdW-DF2, 0.49 (43%) in r²SCAN+rVV10, 0.33 (29%) in optB88-vdW and 0.29 (25%) in RPBE. In rev-vdW-DF2, all of them were too strong. RPBE's error is mostly that of NH₃ and two alkanes, which it binds too weakly or not at all. In rev-vdW-DF2, 7 differences between them of over 0.2 eV (0.61 on average) were 25% off, and 100% had the right sign. So rev-vdW-DF2 missed our pass mark (0.2 eV and 25%, with differences under 50% off and 85% right in sign). Trends between faces are barely tested. No measured case had a halogen, a precursor or a large ligand, or was on Mo or a compound.", "In all 26 whole reactions that were checked against tabulated enthalpies (of metal halides, carbonyls and RuO₄), all four methods put the way from the gaseous precursor to the film too far uphill, by a mean 1.6 to 1.9 eV a molecule (47% to 57% of the mean size). Their spread doesn't show this error, and how it's shared among the steps is unknown.", "That check is of clean faces. Among spectators only two values were checked, water's binding among O on Ru and CO's barrier to burning among O on Rh (with 0.44 of a layer, against the measured 0.5), and the mean absolute error was 0.18 eV (20% of the mean size) in rev-vdW-DF2, 0.33 (37%) in r²SCAN+rVV10, 0.18 (21%) in optB88-vdW and 0.27 (30%) in RPBE. These are too few for a pass.", "A lower arrangement may exist. A fragment that is no step's reactant has seldom had such a start.", "Of 161 random states and tops on covered faces, a search twice as long from another seed found one lower by over 0.1 eV for 29 (18%), by 1.12 eV at most, and only a higher one for 25. It found one for 1 of the 2 that had none.", "In 14 random cases with no spin in the narrower cells, VASP's r²SCAN+rVV10 gave the saddles' heights over their two ends within 0.008 eV of this program's on average (1.0% of their mean size), and 0.04 eV at worst."], "search": "The learned potential PET-MAD relaxed 56 starts, and then 32 changes to the lowest. The starts brought the free molecule down onto the layer or into a hole in it, or took its poses from the clean face, so a lower form may lie behind a barrier. Another learned potential relaxed the lowest again. DFT relaxed 5 of the proposed structures.", "reaction": "RhCl(CO)2(g) → RhCl(CO)2*", "its_energy_eV": {"covered": {"rev-vdW-DF2": -3.38, "r²SCAN+rVV10": -3.9, "optB88-vdW": -3.34, "RPBE": -1.68, "range": "2.22 eV, 72% of their mean size (0.56 eV without RPBE)", "signs": "agree"}, "clean": {"rev-vdW-DF2": -3.58, "r²SCAN+rVV10": -4.14, "optB88-vdW": -3.53, "RPBE": -1.92}}, "rise_from_the_clean_face_eV": {"rev-vdW-DF2": 0.2, "r²SCAN+rVV10": 0.24, "optB88-vdW": 0.19, "RPBE": 0.24, "range": "0.05 eV, 23% of their mean size (0.05 eV without RPBE)", "signs": "agree"}, "entrance": "PET-MAD pressed the molecule through the layer onto the slab and lifted it off in several ways, and DFT relaxed only the highest point of the lowest one or two, with the height of its centre held and springs that keep its bonds from stretching far, which can raise it. A point whose layer then moved by over 0.8 Å is passed over, so the easiest way in may be lower. It lay 2.6 Å from the slab, and at -0.54 eV against the free molecule in rev-vdW-DF2. So no clear barrier over the gas was seen, but the potential may hide one further in.", "in_rev-vdW-DF2": {"bonded": "Rh to 3 Rh; C to 1 Rh (×2); Cl to 1 Rh", "bonded_on_the_clean_face": "Rh to 3 Rh; C to 1 Rh (×2); Cl to 2 Rh", "bonds_to_the_slab_Å": {"Rh1–Rh(s)": [2.54, 2.68, 2.71], "C2–Rh(s)": [1.95], "C4–Rh(s)": [1.99], "Cl6–Rh(s)": [2.44]}, "own_bonds_Å": {"Rh1–C2": 2.01, "C2–O3": 1.18, "Rh1–C4": 2.0, "C4–O5": 1.18, "Rh1–Cl6": 2.43}, "bader_charge_e": -0.49, "bader_charges_e": {"Rh1": 0.38, "C2": 0.86, "O3": -1.07, "C4": 0.82, "O5": -1.07, "Cl6": -0.42}, "work_function_eV": {"the_layer_alone": 5.48, "with_it": 5.73}, "wavenumbers_cm-1": "45 61 73 93 102 162 172 207 212 240 373 389 400 404 441 477 1804 1825", "to_the_nearest_spectators_Å": ["O5–H(l) 3.04", "Cl6–H(l) 3.25", "Cl6–H(l) 3.81"], "structure_Å": "Rh1 0.00 0.00 2.10; C2 -0.71 -1.88 1.96; O3 -1.06 -2.55 2.86; C4 -1.81 0.85 2.13; O5 -2.50 1.18 3.02; Cl6 2.24 -0.91 2.38; Rh(s) -1.72 0.76 0.14; Rh(s) -0.40 -1.68 0.04; Rh(s) 0.99 0.76 -0.11; Rh(s) 2.32 -1.60 0.04; H(l) -4.43 2.31 0.95; H(l) 5.02 -0.05 0.95; H(l) 3.64 2.34 0.96"}, "run_times": ["a search for a fragment's layers with the learned potential PET-MAD (88 atoms): 686 s on 16 vCPUs (AMD EPYC).", "anneals by molecular dynamics, and relaxations with a learned potential, and not DFT (70 atoms): 62 s on one shared H100.", "relaxations with a learned potential, and not DFT, 2 runs (70 to 76 atoms): 1 s each on one shared H100.", "rev-vdW-DF2 relaxation of a slab in our DFT code, 9 runs (70 to 76 atoms): 29 to 525 s each on 16 vCPUs (AMD EPYC, Intel Xeon).", "rev-vdW-DF2 single point on a slab in our DFT code, with a search for lower electronic states, 7 runs (70 to 76 atoms): 21 to 505 s each on 16 vCPUs (AMD EPYC, Intel Xeon).", "a search for a fragment's poses with the learned potential PET-MAD (70 atoms): 605 s on 16 vCPUs (AMD EPYC).", "a search for a fragment's poses among spectators with the learned potential PET-MAD (76 atoms): 491 s on 16 vCPUs (AMD EPYC).", "r²SCAN+rVV10 single point on a slab in our DFT code, with a search for lower electronic states, 4 runs (70 to 76 atoms): 173 to 486 s each on 16 vCPUs (AMD EPYC, Intel Xeon).", "optB88-vdW single point on a slab in our DFT code, with a search for lower electronic states, 4 runs (70 to 76 atoms): 82 to 152 s each on 16 vCPUs (Intel Xeon).", "RPBE single point on a slab in our DFT code, with a search for lower electronic states, 4 runs (70 to 76 atoms): 56 to 76 s each on 16 vCPUs (AMD EPYC, Intel Xeon).", "rev-vdW-DF2 force constants of an adsorbate by finite differences in our DFT code (76 atoms): 430 s on 16 vCPUs (AMD EPYC).", "rev-vdW-DF2 relaxation with a molecule's height held in our DFT code, with the learned potential PET-MAD choosing the steps, 2 runs (76 atoms): 228 to 232 s each on 16 vCPUs (AMD EPYC, Intel Xeon)."]}